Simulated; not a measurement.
{"formula": "Ti6CuSn2", "space_group": "P-62m", "property": "magnetic ground state among collinear orders", "method": {"name": "r²SCAN", "program": "dft", "known_error": "On metals with no moment on V to Ni or in an f shell in our tests, it told rightly whether a magnet has a net moment or is an antiferromagnet in 4 of 7, gave moments to 7 of 18 that have no magnetic order, and made weak magnets' moments several times too large. Its competing phases and elements may have used any of our builds. Put on one zero, their energies agreed within 0.13 meV per atom in nine of ten, but about one magnetic run in fifty ended in another state."}, "notes": ["The moments are spins alone, and a site's is that within a sphere whose radius is about 0.4 of its atom's shortest bond.", "A label such as Ti1 counts that element's sites, in the structure's order.", "The values with spin–orbit coupling rest on a further run, with no atom moved and the spins started along c. All the others leave it out.", "r²SCAN can give a metal moments that are too large, or that the real one lacks, and can choose the wrong order."], "caution": "Some of these results are doubtful; see the notes after them.", "values": {"magnetic_order": "antiferromagnetic", "kind_of_order_is_decided_in_this_method": true, "net_moment_μB_per_formula_unit": 0.0, "site_moments_μB": {"Ti1": [0.3, -0.3], "Ti2": [0.62, -0.62], "Sn": [0.03, -0.03]}, "with_spin_orbit": {"sizes_of_spin_moments_μB": {"Ti": {"from": 0.31, "to": 0.62}}}, "without_it_on_the_same_k_points": {"sizes_of_spin_moments_μB": {"Ti": {"from": 0.31, "to": 0.62}}}, "list_of_orders": [{"order": "spins opposed in none of the Ti2–Ti2 pairs at 3.14 Å and all at 3.38 Å (0.6 μB on only half of the Ti)", "energy_meV_per_magnetic_atom": -16.9}, {"order": "spins opposed in 2/3 of the Ti2–Ti2 pairs at 3.14 Å and all at 3.38 Å (0.3 to 0.6 μB on only half of the Ti)", "energy_meV_per_magnetic_atom": -8.1}, {"order": "no moments", "energy_meV_per_magnetic_atom": 0}]}, "structure": {"cell": {"a": 7.412, "c": 3.378}, "sites": [["Ti", "3f", 0.3824, 0, 0], ["Ti", "3g", 0.7511, 0, 0.5], ["Cu", "1a", 0, 0, 0], ["Sn", "2d", "1/3", "2/3", 0.5]], "relaxed_in": "r²SCAN", "starting_structure": "a calculated one from the Alexandria database"}, "ground_state": {"method": "r²SCAN", "program": "dft", "energy_above_hull_meV_per_atom": 73}, "notes_on_the_results": {"notes": ["By their coarse meshes of k-points, the list's energies can be several meV off.", "Spins are parallel out to 3.20 Å, and opposed in all of the Ti2–Ti2 pairs at 3.38 Å and in all at 4.65 Å. That leaves out the Ti atoms with smaller moments. The spins form alternating (001) layers, 3.4 Å apart.", "This is the lowest state found from nine collinear starts. The list's distances and energies, per magnetic atom, are from rougher runs with fewer k-points, on the structure relaxed from parallel spins. The order that ends lowest has half of Ti1–Ti2 at 3.02 Å, none of Ti2–Ti2 at 3.14 Å and all at 3.38 Å opposed. With the two compared states relaxed and with the full k-points, this state lies 24 meV per magnetic atom below the state without moments. The atoms that count as magnetic here are half of the Ti.", "In its magnetic order, a distortion shifts atoms by up to 0.03 Å, which is averaged out in the structure that is given."]}}